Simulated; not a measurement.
{"formula": "Rb2SnI5", "space_group": "Cm", "property": "plasma frequency and Fermi velocity", "method": {"name": "r²SCAN+rVV10", "program": "The DFT code and BoltzTraP2 26.3.1", "known_error": "In our tests on 28 metals, its plasma frequencies missed the measured ones by 13% in the median and were mostly too high, most of all in the magnets Fe and FeSn, at 1.7 and 2.6 times the measured."}, "notes": ["BoltzTraP2 interpolated the bands from 416 irreducible k-points. The sums over the Fermi surface are at 300 K, without spin–orbit coupling. The plasma frequency is Drude's, unscreened. All electrons are taken to have one mean free path λ, which isn't calculated. Correlations that make electrons heavier are left out."], "caution": "Some of these results are doubtful; see the notes after them.", "structure": {"cell": {"a": 10.38, "b": 12.604, "c": 7.226, "beta": 124.07}, "sites": [["Rb", "4b", 0, 0.2385, 0], ["Sn", "2a", 0.4157, 0, 0.4506], ["I", "2a", 0.1056, 0, 0.342], ["I", "2a", 0.3344, 0, -0.0044], ["I", "2a", 0.7202, 0, 0.8878], ["I", "4b", 0.4234, 0.2419, 0.4461]], "relaxed_in": "r²SCAN+rVV10", "starting_structure": "a calculated one from the Alexandria database"}, "values": {"plasma_frequency_eV": 1.77, "rms_fermi_velocity_1e5_m_per_s": 5.28, "resistivity_times_mean_free_path_1e-16_ohm_m2": 84.8, "lowest_plasma_frequency_eV": 0.35, "highest_plasma_frequency_eV": 2.99, "resistivity_times_mean_free_path_along_best_axis_1e-16_ohm_m2": 29.8, "resistivity_times_mean_free_path_along_worst_axis_1e-16_ohm_m2": null}, "ground_state": {"method": "r²SCAN+rVV10", "program": "dft", "energy_above_hull_meV_per_atom": 93, "magnetic_order": "none"}, "notes_on_the_results": {"notes": ["The plasma frequency is 2.99 eV at 11° from the normal to the bc plane, 0.56 at 11° from c and 0.35 along b, with a root mean square of 1.77. On their own k-mesh, these sums have 0.21 states per eV and atom at the Fermi level.", "The resistivity times λ is 29.8 × 10⁻¹⁶ Ω m² at 9° from the normal to the bc plane, 745 at 9° from c and 2300 along b, with a harmonic mean of 84.8. A product of over 999 isn't given as a value, since it is only rough, and the k-mesh's noise can make it far too low.", "Its free electrons move almost only along one direction. Such a metal often opens a gap by a Peierls distortion, which needs a larger cell or less symmetry than the relaxation allows.", "The remaining notes are on the crystal's structure and ground state.", "The crystal's relaxation moved far from the starting structure.", "In our runs, under 1% of the halogen-rich crystals that began from a measured structure were metals without moments. So the real crystal may distort, split its valences or take moments, and have a gap, though HSE06 seldom opened one in such a metal's own structure."]}, "run_times": {"this_property": ["r²SCAN+rVV10 single point with band energies, 5 runs (8 atoms, 120 k-points): from 33 s (bands at 160 k-points) to 57 s (bands at 416 k-points) on 16 vCPUs (Intel Xeon), summing to 4.0 min.", "BoltzTraP2, band interpolation and Boltzmann transport, 3 runs (8 atoms, 1 band): from 2 s (72 irreducible k-points) to 2 s (416 irreducible k-points) on 4 vCPUs (AMD EPYC), summing to 6 s.", "Together these used 64 vCPU-minutes."]}}